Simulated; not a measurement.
{"formula": "ScCo2SiB", "space_group": "I4mm", "property": "relaxed structure and formation energy", "method": {"name": "r²SCAN", "program": "dft", "known_error": "On alloys and other crystals with few anions or none in our tests, it missed measured formation enthalpies by 0.05 eV per atom and volumes by 1.5% on average. Its competing phases and elements may have used any of our builds. Put on one zero, their energies agreed within 0.13 meV per atom in nine of ten, but about one magnetic run in fifty ended in another state."}, "notes": ["A learned potential took the relaxation's first steps, and DFT finished it. No distortion of lower symmetry was looked for, except any that an order of spins or orbitals brings, so the crystal may be unstable against one.", "The hull is built from a list of measured and predicted phases of these elements, in the same method. Most of those were relaxed by a learned potential and then loosely by DFT, which in a few left the potential's cell as it was.", "In our tests the cohesive energies of 22 transition metals missed by 0.4 eV per atom on average, and a compound carries its elements' errors in proportion.", "The states at the Fermi level are averaged over about 0.1 eV.", "Our list of phases has no other structure of this formula, so none was compared.", "r²SCAN puts the magnetic metals Cr, Fe and Co too low in energy beside many of their compounds, so one that has been made can seem unstable, most of all where that element is among its competing phases. In our tests, the formation energies of CoSb, Co₂P, Zr₂Co, HfCo₂, FeGe, FeSi and Cr₃Si lay about 0.1 to 0.2 eV per atom above measured ones, but those of Pt's alloys with Cr or Fe (CrPt₃, FePt, FePt₃ and Fe₃Pt) lay about as far below."], "structure": {"cell": {"a": 3.616, "c": 8.876}, "sites": [["Sc", "2a", 0, 0, 0], ["Co", "4b", 0, 0.5, 0.2306], ["Si", "2a", 0, 0, 0.3751], ["B", "2a", 0, 0, 0.6207]], "relaxed_in": "r²SCAN", "before_relaxation": {"source": "a calculated one from the Open Quantum Materials Database", "space_group": "I4mm", "cell": {"a": 3.636, "c": 8.925}, "sites": [["Sc", "2a", 0, 0, 0], ["Co", "4b", 0, 0.5, 0.2309], ["Si", "2a", 0, 0, 0.3779], ["B", "2a", 0, 0, 0.6206]]}}, "values": {"formation_energy_eV_per_atom": -0.618, "energy_above_hull_meV_per_atom": 22, "cohesive_energy_eV_per_atom": 5.49, "band_gap_eV": 0.0, "states_at_fermi_level_per_eV_per_atom": 0.36, "unenhanced_sommerfeld_coefficient_mJ_per_K2_per_mol_of_atoms": 0.84, "density_g_per_cm3": 5.77, "volume_Å3_per_atom": 11.6, "magnetic_order": "none", "dimensions_of_bonding": 3, "is_polar": true, "nearest_neighbours_Å": {"Co–B": 2.05, "Si–B": 2.18, "Sc–Co": 2.73}, "neighbours": {"Sc": "8 Co (4 at 2.73 and 4 at 3.00 Å), 4 B at 2.77 Å, 4 Si at 2.79 Å and 4 Sc at 3.62 Å [1 more B at 3.37 Å]", "Co": "2 B at 2.05 Å, 2 Si at 2.22 Å, 4 Co at 2.56 Å and 4 Sc (2 at 2.73 and 2 at 3.00 Å)", "Si": "1 B at 2.18 Å, 4 Co at 2.22 Å and 4 Sc at 2.79 Å", "B": "4 Co at 2.05 Å, 1 Si at 2.18 Å and 4 Sc at 2.77 Å"}, "shortest_distances_of_other_pairs_Å": {"Si–Si": 3.62}, "lowest_mixture_of_other_formulas": [{"formula": "ScCo2B2", "space_group": "I4/mmm", "share_of_atoms": 0.5, "formation_energy_eV_per_atom": -0.562, "structure_is_by_analogy": true}, {"formula": "ScCo2Si2", "space_group": "I4/mmm", "share_of_atoms": 0.5, "formation_energy_eV_per_atom": -0.72, "structure_is_from": "the Materials Project"}], "energy_above_that_mixture_meV_per_atom": 22}, "notes_on_the_results": {"notes": ["The formation energy is relative to hcp Sc (ferromagnetic in r²SCAN, unlike the real metal; the moments lower that metal by about 40 meV per Sc atom), ferromagnetic fcc Co (lower in r²SCAN than its usual form), diamond Si and α-rhombohedral B.", "No lower state came from starting with parallel or opposed spins."]}, "run_times": {"relaxation_and_ground_state": ["The learned potential PET-OMat, first guess at the structure, which DFT may not use (5 atoms): 8 s on 4 vCPUs (Intel Xeon).", "r²SCAN single point, 10 runs: from 7 s (5 atoms, 147 k-points, spin-polarised) to 25 s (10 atoms, 288 k-points, spin-polarised, light settings) on 4 vCPUs (AMD EPYC), summing to 2.4 min.", "r²SCAN relaxation (5 atoms, 600 k-points, 5 steps): 13 s on 4 vCPUs (AMD EPYC).", "r²SCAN single point with band energies (5 atoms, 864 k-points, bands at 336 k-points): 17 s on 4 vCPUs (AMD EPYC).", "Together these used 12 vCPU-minutes."]}}